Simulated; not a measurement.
{"formula": "Am4Zr3O12", "space_group": "P-1", "property": "Bader charges", "method": {"name": "r²SCAN, with Bader's analysis of the density", "program": "our DFT code", "known_error": "In our tests on over 100 crystals, our DFT code's and VASP's mean charges of an element differed by 0.01 e in the median, and by about 0.3 e at most, in perchlorates, where our DFT code's match a calculation with all the electrons."}, "notes": ["Sites are numbered by element in the order of the structure's list, and are given only where an element's atoms differ by 0.05 e or more.", "A Bader charge is not an oxidation state: in a salt it's usually smaller, and in an alloy it also counts how the atoms share the space.", "Our own script averages the atoms' charges, and gives any maximum of the density on a bond between two like atoms of a non-metal or metalloid to those atoms.", "The values leave out spin–orbit coupling.", "The remaining notes are on the crystal's structure and ground state.", "Nearly all the compounds of Am from which the hull is built are copies of like elements' compounds, so a missing competing phase is likelier than usual.", "A partly filled 5f shell has several states in r²SCAN, and a calculation can end in one that is up to 0.1 eV per atom above the lowest, with another gap and another ranking of the magnetic orders. In our tests against measurement, r²SCAN bound trivalent americium too weakly, by about 0.8 eV for each Am atom, and tetravalent by 0.4. So it can make americium divalent where it really isn't.", "The ground state's moments on americium are the spins alone, without the orbital moments that spin–orbit coupling brings. In trivalent americium, the usual kind, the orbital moment cancels the spin, so americium may really have no moment.", "r²SCAN puts the filled 5f levels of americium too high and the empty ones too low, so the real gap may be much wider than r²SCAN's, as it was by 1.5 to 2 eV in our tests of three dioxides.", "With spin–orbit coupling a gap in r²SCAN is usually too narrow, so it needn't be nearer the real one than the gap without.", "r²SCAN can choose the wrong magnetic order, or give one to a crystal that really has none."], "caution": "The crystal's structure or ground state is in some doubt; see the notes after the results.", "structure": {"cell": {"a": 6.458, "b": 6.509, "c": 6.681, "alpha": 99.35, "beta": 97.77, "gamma": 100.09}, "sites": [["Am", "2i", 0.2954, 0.1351, 0.6007], ["Am", "2i", 0.3879, 0.7017, 0.8679], ["Zr", "1a", 0, 0, 0], ["Zr", "2i", 0.1498, 0.5979, 0.3289], ["O", "2i", 0.0036, 0.6823, 0.8723], ["O", "2i", 0.0762, 0.8976, 0.293], ["O", "2i", 0.168, 0.4364, 0.5761], ["O", "2i", 0.3091, 0.0591, 0.9394], ["O", "2i", 0.3992, 0.8111, 0.5603], ["O", "2i", 0.4125, 0.5868, 0.1847]], "relaxed_in": "r²SCAN", "starting_structure": "a guess, made by putting other elements into another crystal's structure, with its cell estimated from like compounds, by learned potentials and a fit to DFT's volumes"}, "values": {"mean_charges_e": {"Am": 2.08, "Zr": 2.64, "O": -1.35}, "charges_of_unlike_sites_e": {"O1": -1.37, "O2": -1.38, "O3": -1.35, "O4": -1.35, "O5": -1.33, "O6": -1.35}, "mean_basin_volumes_Å3": {"Am": 17.6, "Zr": 10.6, "O": 13.9}}, "ground_state": {"method": "r²SCAN", "program": "our DFT code", "energy_above_hull_meV_per_atom": 15, "magnetic_order": "antiferromagnetic"}, "notes_on_the_results": {"notes": ["The remaining notes are on the crystal's structure and ground state.", "The ground state's band edges weren't searched for again with spin–orbit coupling, so its gap with that may be too wide."]}, "run_times": {"this_property": ["Our DFT code, r²SCAN single point with Bader charges (38 atoms, 90 k-points, spin-polarised): 50 s on 16 vCPUs (AMD EPYC)."]}}